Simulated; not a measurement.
{"formula": "Rh4PdAl5", "space_group": "P4/mmm", "property": "optical response and colour of a metal", "method": {"name": "r²SCAN", "program": "dft", "known_error": "In our tests on 21 metals, its reflectance near 633 nm missed the measured one by 4 percentage points in the median, but by 19 to 28 in copper, TiN and AuAl₂, and in an earlier test by 38 in VN."}, "notes": ["The spectrum is that of independent particles, without local fields or spin–orbit coupling. The free electrons' damping isn't calculated, but taken as 0.1 eV. The transitions between bands are smeared by 0.1 eV, and their lifetimes, which would smooth peaks and dips, are left out.", "A reflectance is a flat surface's at normal incidence, and the colour is that of its mirror reflection in daylight. They and ε are means over polarisations. The film is free-standing and has that mean ε, and the sunlight is AM1.5G. The sphere is far smaller than the wavelength, and a value for a range is a mean over photon energy.", "The lowest plasmon is taken as the first energy at which ε₁ rises through zero with an ε₂ under 2, or under 5 if that zero is sharp. The strongest peak of energy loss can lie far higher. Over 8 eV ε₁ often grazes zero, so the plasmon can be many eV wide, and another zero could have counted. Its energy hasn't been tested against measurement."], "values": {"unscreened_plasma_energy_of_free_electrons_eV": 4.46, "least_unscreened_plasma_energy_over_polarisations_eV": 4.28, "polarisation_of_plasmon_and_onset": "along c", "lowest_plasmon_eV": 19.73, "interband_onset_eV": null, "reflectance_percent": {"450 nm": 38, "550 nm": 47, "633 nm": 53, "650 nm": 54}, "permittivity_at_633_nm": {"ε1": -3.4, "ε2": 12}, "interband_ε2": {"0.5 eV": 44, "0.75 eV": 55, "1 eV": 32, "1.25 eV": 20, "1.5 eV": 16, "2 eV": 11, "3 eV": 8.8, "5 eV": 5.3}, "plasmonic_quality_−ε1/ε2_at_633_nm": 0.29, "colour_CIELAB": {"L*": 75, "a*": 1, "b*": 10, "C*": 11}, "sunlight_absorbed_by_an_opaque_piece_percent": 42, "daylight_through_a_10_nm_film_percent": 39, "width_of_hyperbolic_range_eV": 0.0, "absorption_of_a_small_sphere_in_water_um2_per_um3": {"400 to 700 nm": 23, "700 to 1350 nm": 6.5}, "mean_interband_ε2_from_800_to_2500_nm": 32}, "structure": {"cell": {"a": 2.951, "c": 15.418}, "sites": [["Rh", "2g", 0, 0, 0.2058], ["Rh", "2g", 0, 0, 0.4025], ["Pd", "1a", 0, 0, 0], ["Al", "1d", 0.5, 0.5, 0.5], ["Al", "2h", 0.5, 0.5, 0.1061], ["Al", "2h", 0.5, 0.5, 0.3035]], "relaxed_in": "r²SCAN", "starting_structure": "a calculated one from the Alexandria database"}, "ground_state": {"method": "r²SCAN", "program": "dft", "energy_above_hull_meV_per_atom": 19, "magnetic_order": "none"}, "notes_on_the_results": {"notes": ["The free electrons' plasma energy is 4.46 eV (4.3 across c and 4.8 along c). The plasmon is given for light polarised along c, where the crystal conducts best. That polarisation's ε₁ first rises through zero at 0.63 eV, but with an ε₂ of 88 that is too damped to count as a plasmon. The lowest zero that is sharp, or has little loss, is the plasmon at 19.73 eV.", "Up to 8 eV, the mean ε₂ of the transitions between bands has a local peak of 8.1 at 6.5 eV. For light polarised along c, the ε₂ of the transitions between bands is already over 1 at 0.3 eV, the lowest energy that is looked at, so no onset is given. A clear window, in which it stays under 1 just above the plasmon, is looked for only where the plasmon lies under 5 eV.", "At 633 nm, by axis, ε is −0.47 + 12i across c and −9.2 + 10i along c. Depending on the polarisation, it reflects 47% across c and 66% along c, a contrast of 19 points.", "Between 0.5 and 5 eV, a small sphere of it in water absorbs with its most prominent peak at 4.64 eV, where its cross-section for each volume is 57 μm² per μm³ and ε is 0.23 + 6.4i for the polarisation that absorbs most. The sphere's plasmon needs ε₁ near −3.5 and a small ε₂.", "From 2.05 eV to 2.81 eV, ε₁ is negative for one polarisation and positive for another, and that is the widest of several such stretches. But to count as hyperbolic it has to be larger in size than ε₂ in both, and no such range is 0.05 eV wide. Within that stretch it comes nearest at 2.70 eV, where ε is 2.1 + 9.9i across c and −1.3 + 6.3i along c."]}, "run_times": {"this_property": ["r²SCAN single point with independent-particle optics (10 atoms, 484 k-points, 242-point k-mesh for the optics, 120 bands, k·p interpolation between the k-points): 1.8 min on 4 vCPUs (AMD EPYC)."]}}